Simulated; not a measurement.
{"fragment": "Ni(cyclo[CCHCHCHCH])(NO)", "formula": "NiC5H4NO", "face": "NiSi(010)", "about": "Part of a network of reactions for the thermal atomic layer deposition of NiSi on itself. The slab was cut from the crystal at rev-vdW-DF2's lattice (a = 5.156, b = 3.364, c = 5.600 Å), and is 6.7 Å thick, with its lowest 40% of atoms held and Ni and Si outermost. In rev-vdW-DF2 its surface energy is 16% above that of the lowest face that was tried, (111), at chemical potentials midway between those of the film's equilibria with its two neighbouring solids. In rev-vdW-DF2's tests of this slab with Cl, CO and an adatom, a finer k-mesh than the energies' moved an energy of adsorption by up to 0.01 eV (0.9%), a wider cell (where the site was the same) by 0.05 eV (3.9%), and more held layers by 0.03 eV (2.3%), where the percentages are of those energies' mean size. Large adsorbates in the wide cell also shift the top atoms sideways, by up to 0.5 Å, which those tests don't cover. ", "method": "Plane-wave PAW DFT. rev-vdW-DF2 made the structures and vibrations, from starts that learned potentials proposed, and r²SCAN+rVV10, optB88-vdW and RPBE are single points on those structures. optB88-vdW is close kin to rev-vdW-DF2, so their agreement shows little, and RPBE has no dispersion, so it binds large fragments too weakly. A star marks what is adsorbed. Each fragment is alone in its cell on a clean face, where a film that grows is crowded and rough. Energies are electronic, with no zero-point energy unless they say so. The slab is Ni40Si40, with its lowest 32 atoms held, in a cell of 1.16 nm² by 25 Å, with a dipole correction. Its k-mesh is 2×2 shifted for structures and 3×3 shifted for energies, which are extrapolated from a Gaussian smearing of 0.2 eV. Each energy had a search for lower electronic states. rev-vdW-DF2's also tested for a magnet, and the other methods have spin only where it found one. Free molecules and solids were relaxed in rev-vdW-DF2 too, in cells and meshes of their own, and each method has one cutoff for them and the slab. Atoms count as bonded within 1.22 times the sum of their covalent radii plus 0.1 Å, and hollows of different stacking aren't told apart. Wavenumbers are with the slab held still, so by the reduced mass the stretch of a bond to one of its atoms is too low, by up to about half where that atom is much the lighter.", "search": "The learned potential PET-MAD relaxed 112 starts, which were made by docking it at random sites. It then tried 96 changes to the lowest. Another learned potential relaxed 144 more starts. DFT relaxed 6 of the proposed structures. Its state came from none of those searches' starts, but from a second search or a saddle's descent.", "known_errors": ["Against 9 binding energies of H, O and small molecules on Ru, Rh and Ir, derived from measurements, the mean absolute error was 0.33 eV (29% of the mean size) in rev-vdW-DF2, 0.49 (43%) in r²SCAN+rVV10, 0.33 (29%) in optB88-vdW and 0.29 (25%) in RPBE. In rev-vdW-DF2, all of them were too strong. RPBE's error is mostly that of NH₃ and two alkanes, which it binds too weakly or not at all. In rev-vdW-DF2, 7 differences between them of over 0.2 eV (0.61 on average) were 25% off, and 100% had the right sign. So rev-vdW-DF2 missed our pass mark (0.2 eV and 25%, with differences under 50% off and 85% right in sign). Trends between faces are barely tested. No measured case had a halogen, a precursor or a large ligand, or was on Mo or a compound.", "In all 26 whole reactions that were checked against tabulated enthalpies (of metal halides, carbonyls and RuO₄), all four methods put the way from the gaseous precursor to the film too far uphill, by a mean 1.6 to 1.9 eV a molecule (47% to 57% of the mean size). Their spread doesn't show this error, and how it's shared among the steps is unknown.", "A random 75 early fragments were searched again, about three times as hard and from another seed. In rev-vdW-DF2 that found a state over 0.1 eV lower (3% of a mean formation energy) in 6 of them, by at most 0.8 eV. The larger ones among them had had about 50 to 65 starts on PET-MAD, where later ones have 112."], "first_starts_that_became_something_else_on_PET-MAD": {"Ni(cyclo[CCHCHCHCH])N* + O*": 5, "Ni(cyclo[CCHCHCHCH])* + NO*": 2, "Ni(NO)* + cyclo[CCHCHCHCH]*": 2, "Ni(cyclo[C(ON)CHCHCHCH])*": 1}, "formation_energy_eV": {"reaction": "Ni(solid) + 5 CH4(g) + NH3(g) + H2O(g) → Ni(cyclo[CCHCHCHCH])(NO)* + 10.5 H2(g)", "rev-vdW-DF2": 6.69, "r²SCAN+rVV10": 7.38, "optB88-vdW": 6.57, "RPBE": 8.93, "range": "2.36 eV, 32% of their mean size (0.81 eV without RPBE)", "signs": "agree"}, "in_rev-vdW-DF2": {"bonded": "Ni to 2 Ni and 1 Si; C to 1 Ni and 2 Si; C to 1 Ni; C to 1 Si; N to 1 Si; O to 1 Si", "bonds_to_the_slab_Å": {"Ni1–Si(s)": [2.31], "Ni1–Ni(s)": [2.45, 2.46], "C2–Si(s)": [1.94, 2.38], "C2–Ni(s)": [2.35], "C3–Ni(s)": [2.18], "C9–Si(s)": [1.97], "N11–Si(s)": [1.79], "O12–Si(s)": [1.73]}, "own_bonds_Å": {"C2–C3": 1.43, "Ni1–C5": 2.33, "C3–C5": 1.46, "C5–C7": 1.38, "C2–C9": 1.51, "C7–C9": 1.46, "Ni1–N11": 1.82, "N11–O12": 1.48}, "bader_charge_e": -2.81, "bader_charges_e": {"Ni1": 0.29, "C2": -0.73, "C3": -0.1, "C5": -0.12, "C7": -0.03, "C9": -0.54, "N11": -0.88, "O12": -0.96}, "work_function_eV": {"clean": 5.01, "with_it": 4.56}, "d_band_centre_of_the_bonded_atoms_when_clean_eV": -1.77, "largest_move_of_a_slab_atom_Å": 0.25, "poses_and_their_eV_above_it_on_the_structures_mesh": [["Ni to 2 Ni and 1 Si; C to 1 Ni and 2 Si; C to 1 Ni; C to 1 Si; N to 1 Si; O to 1 Si", 0.0], ["Ni to 2 Ni; C to 1 Si (×2); N to 1 Si; O to 1 Si", 0.06], ["Ni to 2 Ni and 1 Si; C to 1 Si; N to 1 Ni and 2 Si; O to 1 Si", 0.37], ["Ni to 2 Ni and 1 Si; C to 1 Si (×2); N to 1 Ni and 1 Si; O to 1 Si", 0.52], ["Ni to 2 Ni and 3 Si; C to 1 Ni and 1 Si; C to 1 Ni; N to 1 Si; O to 1 Si", 0.85]], "structure_Å": "Ni1 0.00 0.00 1.41; C2 -3.55 1.08 1.31; C3 -2.36 1.55 1.94; H4 -2.09 2.60 2.04; C5 -1.81 0.50 2.80; H6 -1.03 0.66 3.54; C7 -2.63 -0.62 2.71; H8 -2.50 -1.56 3.24; C9 -3.69 -0.37 1.74; H10 -4.69 -0.79 1.90; N11 1.48 -1.05 1.33; O12 1.36 -2.51 1.50; Si(s) 0.61 1.81 0.10; Ni(s) -1.64 1.06 -0.05; Ni(s) -0.91 -1.49 -0.32; Si(s) -3.03 -0.80 -0.06; Si(s) -4.85 1.87 0.11; Si(s) 2.63 -0.65 0.02; Si(s) 0.62 -3.11 0.06"}, "notes_on_the_results": {"doubts": ["It has a ring that lies on the slab, and holds its Ni by only one carbon, so it's well on the way to splitting."]}, "run_times": ["a search for a fragment's poses with the learned potential PET-MAD (92 atoms): 827 s on 16 vCPUs (Intel Xeon).", "relaxations with a learned potential, and not DFT (92 atoms): 27 s on one shared H100.", "rev-vdW-DF2 relaxation of a slab, 7 runs (80 to 92 atoms): 40 to 475 s each on 16 vCPUs (AMD EPYC, Intel Xeon).", "rev-vdW-DF2 single point on a slab, with a search for lower electronic states, 4 runs (80 to 92 atoms): 38 to 545 s each on 16 vCPUs (AMD EPYC, Intel Xeon).", "r²SCAN+rVV10 single point on a slab, with a search for lower electronic states, 2 runs (80 to 92 atoms): 191 to 477 s each on 16 vCPUs (AMD EPYC, Intel Xeon).", "optB88-vdW single point on a slab, with a search for lower electronic states, 2 runs (80 to 92 atoms): 35 to 90 s each on 16 vCPUs (AMD EPYC).", "RPBE single point on a slab, with a search for lower electronic states, 2 runs (80 to 92 atoms): 28 to 46 s each on 16 vCPUs (AMD EPYC).", "rev-vdW-DF2 force constants of an adsorbate by finite differences in the DFT code, 2 runs (92 atoms): 1,184 to 1,245 s each on 16 vCPUs (AMD EPYC, Intel Xeon)."]}